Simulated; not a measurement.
{"material": "amorphous Sn₀.₇Si₀.₃O₂ on GaN", "family": "amorphous insulators on GaN and silicon carbide", "design": {"channel": "GaN", "host": "Sn", "guest": "Si", "share": 0.3, "nitrogen": 0}, "what": "one cell of amorphous Sn₀.₇Si₀.₃O₂", "formula": "Sn26O74Si11", "method": "Quenched from the melt with the learned potential PET-MAD, which also gave the vibrations, and relaxed with its cell in r²SCAN (our DFT code). The gap with vibrations is from one snapshot, so its difference from the gap at rest is noisy. A gap is at Γ. It passes over one filled level for every 20 anions, and up to as many empty ones that are spread over fewer than ten atoms. The optical permittivity is from r²SCAN in VASP.", "check_against_measurements": {"summary": "Barriers for holes were compared with 18 photoemission values from three groups, mostly of simple oxides on GaN. A change of insulator within one group's values was 0.63 eV off, against 1.03 eV for predicting no change, but among the metal oxides alone it was hardly better than predicting no change. Barriers for electrons failed the same check (1.6 eV off, no better than no change), and oxynitrides, the interface's own dipole and the other properties are unchecked.", "properties": {"barrier for holes": {"bar": "missed, with an error in a change of 0.63 eV, where 0.5 was allowed and predicting no change gives 1.03", "least_change_taken_as_resolved": "0.65 eV"}}, "failed": {"barrier for electrons": "an error in a change of 1.63 eV, against a bar of 0.50 and 1.60 for predicting no change"}}, "known_limit": "Against 12 measured cases on GaN and SiC, ten of this method's conduction edges were within about 0.8 eV, as often high as low. MgO's was about 3 eV too low, and that of an oxide of Al and Ti 1.5 eV too high. So a change in the barrier for electrons between insulators was no better than predicting none.", "caveats": ["By our own rule, a cell is partly crystallised if its cations' strongest Bragg peak is over half a perfect crystal's. Glassy ones have 0.15 to 0.4 of it, and some lie between.", "The hybrid's gaps of these glasses can miss those of real films by about 2 eV either way. Silica's is 9.9 eV against a measured 8.9 (Afanas'ev and Stesmans, 2000), and MgO's barriers on GaN are 2.3 eV for holes and 0.1 for electrons, against a measured 1.2 and 2.8 (Supardan and colleagues, 2019)."], "quench_ps": 13.8, "partly_crystallised": false, "density_g_cm3": 4.642, "optical_permittivity_zz": 3.213, "gap_ev": {"r2scan": 2.01, "hse06": 3.09, "dielectric_dependent_pbe0": 4.429, "dielectric_dependent_pbe0_with_vibrations": 4.181}, "cations": {"Si": {"anions_around": 4.0, "median_bond_angstrom": 1.624}, "Sn": {"anions_around": 5.308, "median_bond_angstrom": 2.038}}, "largest_force_left_ev_angstrom": 0.032, "structure_from_learned_potential": {"lattice_angstrom": [[11.837, 0.0, 0.0], [0.0, 11.837, 0.0], [0.0, 0.0, 11.837]], "sites_fractional": [["Si", 0.8908, 0.0448, 0.9112], ["O", 0.2452, 0.6283, 0.0281], ["O", 0.2504, 0.2477, 0.8929], ["Sn", 0.7702, 0.0105, 0.6694], ["Sn", 0.7358, 0.5027, 0.3393], ["Sn", 0.5058, 0.549, 0.9593], ["Sn", 0.6597, 0.256, 0.1506], ["O", 0.5087, 0.4305, 0.3259], ["O", 0.215, 0.9877, 0.3282], ["O", 0.0467, 0.1263, 0.1448], ["O", 0.7106, 0.4004, 0.5009], ["O", 0.4732, 0.5175, 0.5246], ["Sn", 0.9578, 0.6545, 0.2806], ["O", 0.6249, 0.793, 0.8145], ["Sn", 0.9611, 0.5796, 0.5319], ["O", 0.8047, 0.6053, 0.607], ["O", 0.7194, 0.4152, 0.1944], ["O", 0.5559, 0.9518, 0.9786], ["O", 0.2169, 0.5005, 0.246], ["O", 0.7829, 0.836, 0.6355], ["Sn", 0.6725, 0.7067, 0.6797], ["O", 0.0965, 0.4468, 0.0555], ["O", 0.3013, 0.7555, 0.7164], ["O", 0.7564, 0.3362, 0.789], ["O", 0.8725, 0.731, 0.404], ["O", 0.2673, 0.3222, 0.1432], ["Sn", 0.6766, 0.2313, 0.4763], ["O", 0.9044, 0.6165, 0.9804], ["Si", 0.496, 0.0506, 0.0489], ["O", 0.6671, 0.2695, 0.9837], ["Sn", 0.277, 0.9018, 0.0985], ["O", 0.813, 0.1903, 0.1602], ["O", 0.6062, 0.0281, 0.7001], ["O", 0.8629, 0.1785, 0.9087], ["Sn", 0.5262, 0.9234, 0.8184], ["Sn", 0.5138, 0.0807, 0.3173], ["O", 0.0103, 0.9302, 0.2376], ["Si", 0.0713, 0.0208, 0.7364], ["Si", 0.0534, 0.3674, 0.6221], ["O", 0.6147, 0.2276, 0.3177], ["O", 0.5849, 0.0785, 0.4753], ["O", 0.3385, 0.8511, 0.9515], ["O", 0.4352, 0.9371, 0.3427], ["Si", 0.1498, 0.3982, 0.1682], ["O", 0.0592, 0.342, 0.2531], ["O", 0.9047, 0.9882, 0.0371], ["Sn", 0.3772, 0.2837, 0.9957], ["Si", 0.2227, 0.2381, 0.761], ["O", 0.3786, 0.1758, 0.3281], ["O", 0.0359, 0.255, 0.5529], ["O", 0.5257, 0.258, 0.5755], ["Si", 0.3203, 0.9538, 0.4169], ["Si", 0.4936, 0.5491, 0.392], ["O", 0.2855, 0.8388, 0.4786], ["Sn", 0.7942, 0.5202, 0.0582], ["O", 0.353, 0.4753, 0.7016], ["O", 0.8433, 0.2305, 0.3933], ["Sn", 0.2201, 0.5352, 0.4246], ["O", 0.0625, 0.6798, 0.159], ["O", 0.2588, 0.6328, 0.5545], ["O", 0.6658, 0.5646, 0.9672], ["O", 0.1255, 0.9376, 0.0501], ["Sn", 0.9267, 0.1397, 0.5117], ["Sn", 0.7547, 0.4483, 0.6684], ["O", 0.8575, 0.3831, 0.9892], ["O", 0.1393, 0.3443, 0.7251], ["O", 0.5819, 0.0883, 0.1549], ["O", 0.8977, 0.5101, 0.3867], ["O", 0.4612, 0.1462, 0.9594], ["Sn", 0.9476, 0.2147, 0.2486], ["Sn", 0.1829, 0.7882, 0.5965], ["O", 0.3752, 0.6086, 0.3475], ["O", 0.4854, 0.304, 0.1342], ["O", 0.2889, 0.789, 0.2165], ["O", 0.8102, 0.6064, 0.209], ["O", 0.5249, 0.7324, 0.6043], ["Sn", 0.0664, 0.6057, 0.0049], ["O", 0.0164, 0.7285, 0.5988], ["Si", 0.7855, 0.2919, 0.9169], ["Si", 0.0193, 0.9966, 0.1128], ["O", 0.0576, 0.9025, 0.4581], ["Sn", 0.3887, 0.3272, 0.2746], ["O", 0.9335, 0.4376, 0.6479], ["Sn", 0.461, 0.0933, 0.6157], ["O", 0.9601, 0.0401, 0.6516], ["O", 0.6142, 0.6113, 0.3747], ["O", 0.6297, 0.5468, 0.7241], ["O", 0.1586, 0.1234, 0.7264], ["Sn", 0.3971, 0.3685, 0.5854], ["O", 0.4339, 0.411, 0.9133], ["O", 0.0817, 0.6317, 0.3989], ["Sn", 0.9089, 0.8453, 0.517], ["O", 0.1162, 0.6683, 0.8571], ["O", 0.7975, 0.9839, 0.8321], ["O", 0.101, 0.4689, 0.5385], ["O", 0.3992, 0.9963, 0.7414], ["O", 0.3044, 0.3832, 0.4337], ["O", 0.4656, 0.5844, 0.1178], ["O", 0.0247, 0.1048, 0.3728], ["Si", 0.08, 0.9792, 0.3464], ["O", 0.127, 0.9036, 0.7025], ["O", 0.339, 0.0518, 0.5108], ["Sn", 0.3211, 0.6331, 0.1794], ["O", 0.4274, 0.6453, 0.8462], ["O", 0.3359, 0.2356, 0.6766], ["O", 0.0166, 0.0242, 0.8601], ["Sn", 0.2737, 0.7172, 0.8793], ["O", 0.8282, 0.9931, 0.4932], ["O", 0.7792, 0.1763, 0.6048], ["Sn", 0.4073, 0.6277, 0.6589], ["O", 0.384, 0.0225, 0.1241]]}, "structure_after_r2scan": {"lattice_angstrom": [[11.575, 0.22, 0.144], [0.22, 12.291, 0.184], [0.144, 0.184, 11.522]], "sites_fractional": [["Si", 0.8951, 0.0428, 0.9142], ["O", 0.231, 0.6672, 0.0317], ["O", 0.254, 0.2518, 0.8988], ["Sn", 0.7615, 0.0063, 0.6746], ["Sn", 0.7418, 0.4886, 0.339], ["Sn", 0.5184, 0.5287, 0.9266], ["Sn", 0.6682, 0.2514, 0.1527], ["O", 0.514, 0.4259, 0.3229], ["O", 0.2228, 0.9802, 0.326], ["O", 0.0599, 0.1204, 0.1448], ["O", 0.7113, 0.3974, 0.507], ["O", 0.4746, 0.5095, 0.525], ["Sn", 0.945, 0.6603, 0.2815], ["O", 0.5959, 0.7881, 0.8193], ["Sn", 0.96, 0.586, 0.5444], ["O", 0.7914, 0.6087, 0.6127], ["O", 0.7384, 0.3988, 0.1972], ["O", 0.5593, 0.954, 0.9871], ["O", 0.2058, 0.5089, 0.2427], ["O", 0.7725, 0.8361, 0.6411], ["Sn", 0.6623, 0.7095, 0.6871], ["O", 0.0997, 0.4716, 0.0491], ["O", 0.3042, 0.7586, 0.704], ["O", 0.7576, 0.3304, 0.7804], ["O", 0.8564, 0.7496, 0.3938], ["O", 0.2707, 0.3362, 0.1386], ["Sn", 0.6747, 0.2327, 0.4835], ["O", 0.8988, 0.6062, 0.9609], ["Si", 0.5017, 0.0557, 0.053], ["O", 0.6758, 0.2672, 0.9828], ["Sn", 0.2955, 0.8991, 0.0975], ["O", 0.823, 0.1807, 0.1616], ["O", 0.5941, 0.0179, 0.7086], ["O", 0.8748, 0.1744, 0.9004], ["Sn", 0.5014, 0.9223, 0.8337], ["Sn", 0.5145, 0.0883, 0.3254], ["O", 0.0101, 0.9373, 0.2483], ["Si", 0.0799, 0.0199, 0.7384], ["Si", 0.0462, 0.3712, 0.6264], ["O", 0.6151, 0.228, 0.3223], ["O", 0.5831, 0.0837, 0.4859], ["O", 0.3537, 0.8532, 0.9371], ["O", 0.4502, 0.9435, 0.3401], ["Si", 0.1488, 0.4105, 0.1617], ["O", 0.0538, 0.3449, 0.2392], ["O", 0.908, 0.9924, 0.0466], ["Sn", 0.3905, 0.2885, 0.988], ["Si", 0.217, 0.2364, 0.7678], ["O", 0.3768, 0.1861, 0.3335], ["O", 0.0216, 0.2676, 0.5553], ["O", 0.5232, 0.26, 0.5808], ["Si", 0.3311, 0.9496, 0.4174], ["Si", 0.4961, 0.5403, 0.3877], ["O", 0.2994, 0.8347, 0.4747], ["Sn", 0.8024, 0.5067, 0.0527], ["O", 0.3341, 0.4752, 0.6969], ["O", 0.846, 0.2309, 0.3954], ["Sn", 0.2154, 0.5376, 0.4216], ["O", 0.0367, 0.7042, 0.1494], ["O", 0.2494, 0.6365, 0.5481], ["O", 0.6559, 0.5673, 0.0012], ["O", 0.1365, 0.9309, 0.0581], ["Sn", 0.9287, 0.1433, 0.5214], ["Sn", 0.7474, 0.4536, 0.6721], ["O", 0.8668, 0.3757, 0.9763], ["O", 0.1293, 0.3395, 0.7322], ["O", 0.5855, 0.0914, 0.1596], ["O", 0.8946, 0.5234, 0.401], ["O", 0.4723, 0.1496, 0.9577], ["Sn", 0.9578, 0.2121, 0.2471], ["Sn", 0.1782, 0.7931, 0.5864], ["O", 0.3753, 0.5996, 0.3401], ["O", 0.4926, 0.301, 0.131], ["O", 0.3382, 0.7806, 0.2037], ["O", 0.8164, 0.587, 0.205], ["O", 0.5256, 0.7107, 0.5917], ["Sn", 0.0582, 0.627, 0.9995], ["O", 0.0081, 0.7318, 0.6027], ["Si", 0.795, 0.2861, 0.9101], ["Si", 0.0272, 0.9965, 0.1178], ["O", 0.0607, 0.8973, 0.4655], ["Sn", 0.3911, 0.3318, 0.2718], ["O", 0.9293, 0.4489, 0.6598], ["Sn", 0.4522, 0.0966, 0.6225], ["O", 0.9669, 0.0453, 0.6565], ["O", 0.6168, 0.5988, 0.3651], ["O", 0.6258, 0.5485, 0.7547], ["O", 0.1573, 0.1253, 0.7391], ["Sn", 0.3913, 0.3689, 0.5877], ["O", 0.4677, 0.3881, 0.8813], ["O", 0.0741, 0.6382, 0.3989], ["Sn", 0.8993, 0.8457, 0.5138], ["O", 0.1116, 0.6892, 0.8474], ["O", 0.7978, 0.9874, 0.8396], ["O", 0.0993, 0.4703, 0.5419], ["O", 0.3813, 0.012, 0.7549], ["O", 0.3022, 0.3883, 0.4318], ["O", 0.4306, 0.5287, 0.0837], ["O", 0.0345, 0.103, 0.3831], ["Si", 0.0856, 0.9793, 0.3533], ["O", 0.1421, 0.9102, 0.6969], ["O", 0.3398, 0.0435, 0.5121], ["Sn", 0.3286, 0.6271, 0.1669], ["O", 0.4119, 0.629, 0.8382], ["O", 0.3274, 0.2348, 0.6716], ["O", 0.0233, 0.0078, 0.8658], ["Sn", 0.2719, 0.7295, 0.8716], ["O", 0.8299, 0.9962, 0.5016], ["O", 0.7729, 0.1691, 0.6134], ["Sn", 0.3974, 0.6211, 0.6519], ["O", 0.3802, 0.0284, 0.1212]]}, "run_times": ["r²SCAN and HSE06 on the channel's crystal in our DFT code (4 atoms): 11 s on 16 vCPUs (Intel Xeon).", "melt, quench and vibrations of the glass with PET-MAD, 6 runs (111 atoms): 2,125 to 2,832 s each on 4 vCPUs (AMD EPYC).", "r²SCAN relaxation of the glass in our DFT code, 6 runs (111 atoms): 274 to 1,076 s each on 16 vCPUs (AMD EPYC, Intel Xeon).", "levels of the glass in our DFT code, once with HSE06 and twice with dielectric-dependent PBE0, 6 runs (111 atoms): 330 to 627 s each on 16 vCPUs (AMD EPYC, Intel Xeon).", "melt and quench of the insulator on the channel with PET-MAD, 10 runs (297 atoms): 1,332 to 1,778 s each on 16 vCPUs (AMD EPYC).", "r²SCAN relaxation of the stack in our DFT code, 10 runs (387 atoms): 446 to 1,909 s each on 16 vCPUs (AMD EPYC, Intel Xeon)."]}